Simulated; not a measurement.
{"formula": "CeAsO4", "space_group": "I4_1/amd", "property": "effective masses", "method": {"name": "r²SCAN+U without spin–orbit coupling or phonons, as the bare bands' conductivity masses, averaged over each edge's carriers at 300 K", "program": "The DFT code and BoltzTraP2 26.3.1"}, "notes": ["A carrier's mass is the harmonic mean over directions.", "The distance to the next band is the least at one k-point, among the states within 0.1 eV of the edge.", "The moments are held in their order, which a real crystal may have lost at 300 K. Another order, even of nearly the same energy, can halve or double a heavy mass.", "Values are capped at 50 mₑ. A heavier mass is only rough, and the interpolation's noise can make it far too light.", "These masses can depend strongly on the U, and with the same U two codes differed by a quarter in one of our tests. Real carriers in such a crystal may hop as small polarons, which are left out.", "Coordinates of k are in the reciprocal axes of the conventional cell.", "The remaining notes are on the crystal's structure and ground state.", "In our tests on UO₂, CeO₂ and CeF₃, the gap in r²SCAN+U was about 1 to 3 eV too narrow (against the measured gaps in Chen and Kaltsoyannis, J. Phys. Chem. C 126, 11426, 2022; Lukens et al., Chemical Science, 2023; and Itoh et al., Journal of Luminescence, 2009).", "r²SCAN+U can choose the wrong magnetic order, or give one to a crystal that really has none."], "caution": "Some of these results are doubtful; see the notes after them.", "structure": {"origin_choice": 2, "cell": {"a": 7.34, "c": 6.538}, "sites": [["Ce", "4a", 0, 0.75, 0.125], ["As", "4b", 0, 0.25, 0.375], ["O", "16h", 0, 0.0723, 0.2105]], "relaxed_in": "r²SCAN+U (U = 1 eV on Ce)", "starting_structure": "a calculated one from the Open Quantum Materials Database"}, "values": {"electron_mass_mₑ": 9.9, "electron_masses_by_direction_mₑ": {"in the ab plane": 19, "along c": 5.0}, "electron_density_of_states_mass_mₑ": 6.0, "effective_density_of_conduction_states_at_300_K_per_cm3": 3.7e+20, "conduction_bottom_at": "Γ", "distance_to_the_next_conduction_band_of_its_spin_eV": 0.04, "hole_mass_mₑ": "over 50", "hole_masses_by_direction_mₑ": {"in the ab plane": "over 50", "along c": "over 50"}, "hole_density_of_states_mass_mₑ": 39, "effective_density_of_valence_states_at_300_K_per_cm3": 6e+21, "valence_top_at": "zone-boundary point k = (1, 0, 0)", "distance_to_the_next_valence_band_of_its_spin_eV": 2.96}, "ground_state": {"method": "r²SCAN+U", "program": "dft", "energy_above_hull_meV_per_atom": 8, "magnetic_order": "antiferromagnetic", "kind_of_order_is_decided_in_this_method": false}, "notes_on_the_results": {"notes": ["Holes, whose edge lies at the zone-boundary point k = (1, 0, 0): 980 mₑ in the ab plane and 120 along c, with a harmonic mean of 290. Their density-of-states mass, with all bands and valleys, is 38.7 mₑ. At the edge's own wavevector, the next band of its spin lies 3.20 eV lower. Among the states within 0.1 eV of the edge, that vertical distance falls to about 2.96 eV.", "The gap of these bands, 1.86 eV, is well under HSE06's, 3.57, so their edges may be other states than the real ones, or have other shapes.", "The conduction band may be cerium's 4f, which r²SCAN misplaces.", "The remaining notes are on the crystal's structure and ground state.", "The crystal lies 8 meV per atom above another structure of this formula, a measured one (COD 2201251) in space group P2_1/c.", "The magnetic order is undecided, since the lowest states are too close to rank with confidence.", "The gap depends on the order: in r²SCAN+U and on the same k-points, another state, with a net moment of 1.0 μB per formula unit, has a gap that is 0.12 eV narrower."], "on_the_method": {"known_error": "We have no test on magnets or on bands as narrow as its electrons' and holes', whose masses depend strongly on the functional and the U, and whose real carriers often hop as small polarons."}}, "run_times": {"this_property": ["r²SCAN+U single point with band energies, 5 runs (12 atoms, 6×6×6 k-mesh, spin-polarised): from 34 s (bands at 40 k-points) to 3.7 min (bands at 320 k-points) on 16 vCPUs (Intel Xeon), summing to 7.4 min.", "BoltzTraP2, band interpolation and Boltzmann transport (12 atoms, 10 bands, 120 irreducible k-points): 7 s on 4 vCPUs (AMD EPYC).", "Together these used 2.0 vCPU-hours."]}}